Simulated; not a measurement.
{"material": "amorphous SiO₂/largely crystalline HfO₂ with an oxide layer of 50% Be and 50% Ra", "family": "dipole layers between amorphous silica and largely crystalline hafnia", "design": {"dopant": "Ra", "codopant": "Be", "share": 50}, "added_cations_1e14_per_cm2": {"Be": 3.63, "Ra": 3.63}, "method": "Learned potentials made this structure. NEP89 quenched the two films, and PET-MAD relaxed them, and then, with every mass set to 25 u, melted the middle of the stack at 5000 K, held it at 3200 K for 4.5 ps, cooled it to 1400 K in 9 ps and then to 100 K, and relaxed it. r²SCAN at 500 eV (PAW, Γ point, dipole correction) then relaxed it for up to 12 steps, towards 0.12 eV/Å. Atoms tagged 0 stayed where the potentials put them, and those tagged 2 moved as one body. The undoped stacks' and crystalline oxides' values were calculated beforehand in the DFT code, with the same PAW files. A threshold shift is the vacuum step of a blank, which is the same stack with a layer of HfO₂, less this stack's.", "check_against_measurements": "This method missed its check: for six elements, differences between mean shifts were 0.32 V off, where 0.25 was allowed and predicting no change gives 0.44. That supports a large change's direction, and not its size. The other quantities are unchecked. No measured shift was compared for Be. No measured shift was compared for Ra.", "limits": "There is no silicon channel, gate metal or fixed charge, and the layer was put at the interface by hand. The potentials have no explicit long-range electrostatics. PET-MAD's energies favour large dipoles more than r²SCAN's do, so it probably exaggerates differences between layers. The slab's free faces can set its gap. The melt's height is fixed by an assumed volume for each oxide, which the added thickness mostly repeats.", "note": "This is one small glass. Its step scatters from glass to glass by 0.6 to 1.2 V, depending on the layer, so only the mean of many is a prediction. A state's shares are as the DFT code divides it among the atoms, and another division would give other shares.", "zero_of_the_shifts": "The blank only adds HfO₂ to HfO₂, which should shift nothing, yet its vacuum step lies 0.26 ± 0.05 V from that of the stack with no layer, for an unknown cause. So the zero of these shifts is unsure by about that much, and those from the blank were mostly more negative than the measured ones.", "threshold_shift_of_all_cells_V": {"mean": -0.628, "standard_error": 0.077, "cells": 128, "mean_from_the_stack_with_no_layer": -0.363}, "r2SCAN": {"vacuum_step_hafnia_less_silica_eV": -0.629, "slab_gap_eV": 3.675, "highest_filled_state_shares": {"O": 0.95, "Si": 0.0, "Hf": 0.05, "Ra": 0.0, "Be": 0.0}, "lowest_empty_state_shares": {"O": 0.43, "Si": 0.0, "Hf": 0.57, "Ra": 0.0, "Be": 0.0}, "threshold_shift_V": -0.139, "largest_force_left_eV_per_angstrom": 0.084, "dopants": {"Be": {"effective_coordination_number": 2.95, "oxygen_bond_angstrom": 1.536, "share_of_its_oxygens_on_Si": 0.7, "share_of_its_oxygens_on_Hf": 0.4}, "Ra": {"effective_coordination_number": 6.77, "oxygen_bond_angstrom": 2.876, "share_of_its_oxygens_on_Si": 0.26, "share_of_its_oxygens_on_Hf": 0.81}}, "Si_O_Si_bridges": 43, "oxygens_on_one_Si": 10, "O_O_bonds": 0}, "structure_from_the_learned_potentials": {"cell_angstrom": [10.5, 10.5, 29.0], "elements": "O Si Si O O Si Si O O Si O O O O O O Si Si O O O O O Si O O O O O Si O O Si Si Si O O O O O Si O Si O O Si O Si O O O O O O Si Si Si O Si O Si O O O O O Si Si Si O O O O O Hf O O O O O Hf O Hf O Hf O O O O Hf O O O O O Hf O Hf Hf O Hf O O Hf Hf O O O O Hf O O Hf O O Hf Hf O Hf Hf O Hf Hf O O O Hf O O O O Hf O Hf O O Hf Hf O O O O O O O Ra Ra O O Be Ra O Ra O Be O Be Be O O", "tags": "1000100101101101111100110000111110100111001011001001100111001011001001112222122121212212112222211222212112121122122112121111112121122112221111111111111111111111", "positions_angstrom": [[0.768, 6.774, 12.435], [0.858, 0.258, 6.71], [0.683, 7.931, 6.363], [0.767, 7.976, 7.993], [7.06, 2.21, 13.566], [5.648, 7.048, 6.617], [1.409, 3.101, 6.776], [0.708, 5.947, 9.627], [6.904, 7.275, 5.565], [4.991, 1.556, 10.595], [10.144, 1.907, 13.027], [8.52, 2.298, 8.238], [5.363, 2.73, 11.674], [6.064, 10.467, 14.574], [2.857, 6.079, 8.082], [1.261, 2.614, 11.05], [1.946, 7.674, 11.691], [7.378, 0.949, 14.528], [9.317, 7.612, 10.882], [1.604, 8.684, 10.422], [10.346, 3.455, 6.517], [1.143, 9.414, 5.829], [2.912, 4.34, 10.032], [9.393, 9.215, 11.015], [4.306, 6.373, 5.961], [8.108, 4.556, 7.016], [7.948, 8.412, 7.65], [8.141, 2.042, 5.765], [9.996, 8.567, 15.634], [7.431, 2.484, 9.433], [7.026, 4.577, 12.505], [10.35, 9.761, 12.244], [6.405, 9.53, 11.265], [8.178, 8.204, 6.029], [6.041, 8.838, 14.272], [1.36, 10.481, 8.233], [1.685, 6.778, 5.835], [3.504, 1.762, 10.012], [7.984, 9.94, 11.391], [2.326, 8.676, 12.882], [8.206, 0.493, 6.318], [6.148, 6.028, 7.765], [6.919, 3.057, 12.145], [6.993, 0.261, 7.413], [0.721, 4.294, 13.176], [0.942, 2.768, 12.634], [1.627, 2.932, 8.363], [8.802, 3.104, 6.842], [9.934, 9.729, 9.6], [5.395, 8.51, 7.346], [6.852, 3.969, 9.268], [7.917, 2.424, 11.002], [5.257, 0.173, 11.415], [9.749, 0.4, 6.833], [2.838, 5.842, 6.488], [2.309, 2.863, 9.834], [9.682, 6.178, 10.173], [6.334, 9.1, 9.684], [6.639, 9.308, 8.082], [1.596, 1.596, 6.142], [10.242, 5.534, 12.757], [2.412, 4.269, 6.203], [6.176, 8.617, 12.634], [6.092, 1.553, 9.399], [9.667, 7.594, 5.839], [8.064, 9.692, 5.324], [2.346, 5.791, 9.604], [0.899, 9.18, 9.084], [7.376, 5.182, 8.334], [8.543, 5.996, 9.074], [9.541, 5.093, 11.356], [2.933, 6.676, 10.863], [4.764, 6.576, 21.865], [4.434, 8.325, 23.676], [3.286, 10.076, 23.25], [7.243, 4.826, 23.63], [1.626, 3.744, 17.121], [9.687, 8.328, 23.673], [7.286, 10.079, 21.67], [0.66, 4.842, 20.132], [0.622, 1.326, 22.143], [2.902, 1.102, 18.052], [5.878, 4.825, 22.151], [10.002, 6.351, 17.294], [3.288, 3.075, 23.247], [1.991, 4.831, 23.626], [9.809, 2.78, 18.304], [7.292, 6.57, 21.668], [8.546, 9.707, 17.467], [9.72, 0.016, 15.933], [4.762, 3.076, 21.857], [4.76, 10.078, 21.865], [10.013, 6.579, 21.86], [1.989, 1.326, 23.616], [9.686, 4.831, 23.676], [2.955, 0.277, 19.859], [5.726, 7.943, 20.004], [8.542, 6.576, 23.253], [5.877, 1.328, 22.155], [9.684, 1.322, 23.671], [8.54, 3.077, 23.258], [8.711, 7.88, 19.09], [2.036, 3.08, 21.664], [2.994, 5.045, 17.563], [7.198, 6.498, 19.504], [7.292, 3.076, 21.672], [7.119, 8.08, 15.273], [10.012, 3.08, 21.868], [0.928, 0.987, 19.898], [9.83, 9.936, 19.324], [10.006, 10.076, 21.855], [7.245, 8.325, 23.622], [1.078, 1.953, 17.853], [2.036, 10.073, 21.663], [2.041, 6.575, 21.663], [8.51, 2.98, 19.76], [0.028, 6.43, 19.285], [4.431, 1.33, 23.676], [5.521, 6.584, 16.027], [3.288, 6.575, 23.251], [3.544, 4.885, 19.533], [4.944, 3.353, 19.343], [3.776, 7.021, 19.707], [7.062, 6.51, 17.436], [8.651, 5.099, 19.519], [8.635, 0.058, 14.029], [0.627, 4.83, 22.149], [3.715, 5.605, 15.715], [1.993, 8.328, 23.62], [4.487, 3.573, 17.45], [0.494, 8.374, 20.047], [8.54, 10.075, 23.252], [7.242, 1.33, 23.631], [8.645, 7.743, 16.855], [4.496, 6.8, 17.848], [4.433, 4.822, 23.67], [0.626, 8.329, 22.145], [5.874, 8.327, 22.151], [1.97, 6.66, 18.44], [4.698, 1.382, 20.037], [5.99, 4.94, 20.083], [8.609, 0.91, 19.807], [0.987, 10.349, 14.5], [6.818, 2.738, 18.798], [7.889, 1.374, 15.987], [2.169, 8.386, 16.232], [4.384, 3.259, 14.745], [0.424, 10.387, 17.642], [2.112, 2.192, 13.631], [7.518, 5.34, 13.719], [9.173, 4.024, 16.114], [0.405, 1.77, 15.881], [6.208, 10.491, 18.258], [6.567, 5.277, 14.958], [1.122, 9.551, 13.2], [4.711, 8.177, 14.937], [1.222, 1.36, 14.611], [9.668, 0.484, 12.972], [3.322, 8.968, 19.298], [9.064, 5.733, 13.852]]}, "structure_after_r2SCAN": {"cell_angstrom": [10.5, 10.5, 29.0], "elements": "O Si Si O O Si Si O O Si O O O O O O Si Si O O O O O Si O O O O O Si O O Si Si Si O O O O O Si O Si O O Si O Si O O O O O O Si Si Si O Si O Si O O O O O Si Si Si O O O O O Hf O O O O O Hf O Hf O Hf O O O O Hf O O O O O Hf O Hf Hf O Hf O O Hf Hf O O O O Hf O O Hf O O Hf Hf O Hf Hf O Hf Hf O O O Hf O O O O Hf O Hf O O Hf Hf O O O O O O O Ra Ra O O Be Ra O Ra O Be O Be Be O O", "tags": "1000100101101101111100110000111110100111001011001001100111001011001001112222122121212212112222211222212112121122122112121111112121122112221111111111111111111111", "positions_angstrom": [[0.814, 6.782, 12.364], [0.858, 0.258, 6.71], [0.683, 7.931, 6.363], [0.767, 7.976, 7.993], [7.14, 2.19, 13.533], [5.648, 7.048, 6.617], [1.409, 3.101, 6.776], [0.733, 5.93, 9.608], [6.904, 7.275, 5.565], [5.026, 1.568, 10.603], [10.199, 1.946, 12.929], [8.52, 2.298, 8.238], [5.428, 2.748, 11.66], [6.254, 10.452, 14.589], [2.857, 6.079, 8.082], [1.272, 2.635, 10.979], [2.005, 7.67, 11.652], [7.555, 0.947, 14.481], [9.339, 7.61, 10.856], [1.655, 8.679, 10.384], [10.346, 3.455, 6.517], [1.143, 9.414, 5.829], [2.969, 4.333, 10.0], [9.429, 9.21, 11.011], [4.306, 6.373, 5.961], [8.108, 4.556, 7.016], [7.948, 8.412, 7.65], [8.141, 2.042, 5.765], [10.244, 8.587, 15.378], [7.435, 2.485, 9.428], [7.156, 4.56, 12.443], [10.445, 9.752, 12.184], [6.455, 9.546, 11.255], [8.178, 8.204, 6.029], [6.235, 8.829, 14.249], [1.36, 10.481, 8.233], [1.685, 6.778, 5.835], [3.541, 1.764, 10.008], [8.031, 9.962, 11.347], [2.428, 8.645, 12.838], [8.206, 0.493, 6.318], [6.148, 6.028, 7.765], [7.0, 3.04, 12.124], [6.993, 0.261, 7.413], [0.837, 4.316, 13.107], [1.014, 2.785, 12.574], [1.627, 2.932, 8.363], [8.802, 3.104, 6.842], [9.942, 9.72, 9.582], [5.395, 8.51, 7.346], [6.852, 3.969, 9.268], [7.965, 2.392, 10.966], [5.304, 0.184, 11.415], [9.749, 0.4, 6.833], [2.838, 5.842, 6.488], [2.349, 2.862, 9.811], [9.706, 6.171, 10.16], [6.347, 9.105, 9.677], [6.639, 9.308, 8.082], [1.596, 1.596, 6.142], [10.325, 5.526, 12.724], [2.412, 4.269, 6.203], [6.267, 8.62, 12.601], [6.101, 1.557, 9.383], [9.667, 7.594, 5.839], [8.064, 9.692, 5.324], [2.369, 5.778, 9.601], [0.899, 9.18, 9.084], [7.376, 5.182, 8.334], [8.559, 5.984, 9.064], [9.59, 5.088, 11.338], [2.987, 6.67, 10.825], [5.258, 6.554, 21.705], [4.928, 8.304, 23.516], [3.78, 10.054, 23.09], [7.737, 4.804, 23.47], [2.162, 3.595, 16.933], [10.181, 8.307, 23.514], [7.78, 10.058, 21.511], [1.105, 4.82, 19.969], [1.116, 1.304, 21.984], [3.286, 0.931, 17.798], [6.373, 4.804, 21.992], [10.506, 6.432, 17.124], [3.783, 3.054, 23.088], [2.485, 4.81, 23.466], [10.278, 2.797, 18.199], [7.786, 6.548, 21.509], [8.871, 9.641, 17.338], [9.98, 0.022, 15.816], [5.256, 3.054, 21.697], [5.254, 10.057, 21.706], [10.507, 6.558, 21.701], [2.484, 1.304, 23.456], [10.18, 4.81, 23.517], [3.386, 0.218, 19.645], [6.209, 7.93, 19.878], [9.036, 6.555, 23.094], [6.371, 1.307, 21.995], [10.178, 1.3, 23.512], [9.034, 3.056, 23.099], [9.148, 7.84, 18.953], [2.53, 3.058, 21.504], [3.386, 4.978, 17.512], [7.603, 6.484, 19.312], [7.786, 3.055, 21.512], [7.363, 8.043, 15.154], [10.506, 3.058, 21.708], [1.398, 0.965, 19.735], [10.183, 9.873, 19.188], [10.5, 10.055, 21.695], [7.739, 8.304, 23.462], [1.471, 1.882, 17.692], [2.53, 10.052, 21.503], [2.535, 6.554, 21.504], [8.988, 2.984, 19.639], [0.449, 6.417, 19.146], [4.925, 1.309, 23.516], [5.836, 6.554, 15.966], [3.782, 6.554, 23.092], [3.988, 4.807, 19.475], [5.408, 3.339, 19.2], [4.217, 6.97, 19.619], [7.541, 6.412, 17.236], [9.103, 5.103, 19.318], [8.782, 0.052, 13.937], [1.121, 4.809, 21.989], [3.968, 5.696, 15.689], [2.487, 8.306, 23.461], [4.943, 3.581, 17.325], [0.934, 8.366, 19.894], [9.034, 10.054, 23.092], [7.737, 1.309, 23.471], [9.046, 7.71, 16.681], [5.035, 6.626, 17.846], [4.927, 4.8, 23.511], [1.12, 8.308, 21.986], [6.369, 8.306, 21.992], [2.436, 6.617, 18.362], [5.085, 1.377, 19.856], [6.463, 4.925, 19.939], [9.073, 0.916, 19.669], [1.165, 10.408, 14.374], [7.306, 2.763, 18.655], [8.127, 1.377, 15.916], [2.433, 8.318, 16.144], [4.483, 3.368, 14.573], [0.726, 10.356, 17.489], [2.228, 2.211, 13.496], [7.659, 5.291, 13.673], [9.273, 4.034, 16.164], [0.616, 1.8, 15.777], [6.602, 10.619, 18.036], [6.717, 5.168, 14.885], [1.228, 9.529, 13.152], [4.935, 8.164, 14.938], [1.421, 1.392, 14.524], [9.811, 0.505, 12.905], [3.791, 8.898, 19.157], [9.179, 5.718, 13.842]]}, "run_times": ["melt and quench of 2 cells with the learned potential PET-MAD, 64 runs (160 atoms): 2,158 to 6,108 s each on 4 vCPUs (AMD EPYC, Intel Xeon).", "r²SCAN relaxation, 128 runs (160 atoms): 242 to 1,417 s each on 16 vCPUs (AMD EPYC, Intel Xeon).", "HSE06 single point, 4 runs (160 atoms): 644 to 973 s each on 16 vCPUs (AMD EPYC, Intel Xeon)."]}